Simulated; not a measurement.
{"formula": "TmYAg2Te4", "space_group": "Cmm2", "property": "relaxed structure and formation energy", "method": {"name": "r²SCAN+rVV10", "program": "our DFT code"}, "notes": ["A learned potential took the relaxation's first steps, and DFT finished it. No distortion of lower symmetry was looked for, except any that an order of spins or orbitals brings, so the crystal may be unstable against one.", "The values with spin–orbit coupling rest on a further run, with no atom moved. All the others leave it out. In our tests on six compounds, our DFT code and VASP differed by 0.01 eV per atom on average in the coupling's effect on the formation energy.", "The hull is built from a list of measured and predicted phases of these elements, in the same method. Most of those were relaxed by a learned potential and then loosely by DFT, which in a few left the potential's cell as it was.", "A label such as Te1 counts that element's sites, in the structure's order.", "Our list of phases has no other structure of this formula, so none was compared.", "Tm is calculated as trivalent, with its 4f electrons held in the core, so their moment and levels are left out. Its PAW file is pslibrary's, regenerated with an added f projector that was set by agreement with VASP.", "Holding 4f in the core leaves false steps in formation energy from one lanthanide to the next. The energy above the hull mostly cancels these steps. A frozen 4f shell overstates the lanthanides' contraction. In our r²SCAN tests against measured cells, insulators' volumes were typically 2% too large with Pr or Nd and 1 to 2% too small with Dy to Tm, against 0.5% too large with Y, La or Lu. Tm's empty 4f level may really lie below the conduction band, and narrow the gap.", "r²SCAN+rVV10 puts Cu's and Ag's filled d levels too high, so such a compound's gap is typically 0.6 to 1.1 eV too narrow, and can close.", "Its values with spin–orbit coupling are our DFT code's without it, plus the changes that VASP finds in r²SCAN, since our DFT code can't add it with our PAW files that hold 4f electrons in the core."], "structure": {"cell": {"a": 10.007, "b": 10.013, "c": 4.6}, "sites": [["Ag", "4c", 0.25, 0.25, 0], ["Tm", "2a", 0, 0, 0.2001], ["Y", "2b", 0, 0.5, 0.8027], ["Te", "4d", 0.2003, 0, 0.7132], ["Te", "4e", 0, 0.2951, 0.291]], "relaxed_in": "r²SCAN+rVV10", "before_relaxation": {"source": "a calculated one from the Open Quantum Materials Database", "space_group": "Cmm2", "cell": {"a": 10.022, "b": 10.044, "c": 4.7}, "sites": [["Ag", "4c", 0.25, 0.25, 0], ["Tm", "2a", 0, 0, 0.1962], ["Y", "2b", 0, 0.5, 0.8038], ["Te", "4d", 0.1992, 0, 0.7115], ["Te", "4e", 0, 0.2967, 0.2903]]}}, "values": {"formation_energy_eV_per_atom": -1.067, "energy_above_hull_meV_per_atom": 1, "band_gap_eV": 1.04, "gap_is_direct": false, "least_direct_gap_eV": 1.07, "density_g_per_cm3": 7.09, "volume_Å3_per_atom": 28.81, "magnetic_order_without_4f_moments": "none", "formation_energy_with_spin_orbit_eV_per_atom": -1.054, "band_gap_with_spin_orbit_eV": 1.0, "least_direct_gap_with_spin_orbit_eV": 1.03, "dimensions_of_bonding": 3, "is_polar": true, "nearest_neighbours_Å": {"Ag–Te": 2.87, "Tm–Te": 2.98, "Y–Te": 3.03}, "neighbours": {"Ag": "4 Te at 2.87 Å, 2 Y at 3.65 Å and 2 Tm at 3.66 Å [AgTe₄ tetrahedron, angles 102 to 125°]", "Tm": "6 Te (2 at 2.98, 2 at 3.01 and 2 at 3.10 Å) [TmTe₆ octahedron, angles 81 to 98°]", "Y": "6 Te (2 at 3.03, 2 at 3.04 and 2 at 3.12 Å) and 4 Ag at 3.65 Å [YTe₆ octahedron, angles 82 to 97°]", "Te1": "2 Ag at 2.87 Å, 2 Tm at 3.01 and 3.10 Å and 1 Y at 3.03 Å", "Te2": "2 Ag at 2.87 Å, 1 Tm at 2.98 Å and 2 Y at 3.04 and 3.12 Å"}, "lowest_mixture_of_other_formulas": [{"formula": "Ag2Te", "space_group": "P2_1/c", "share_of_atoms": 0.375, "formation_energy_eV_per_atom": -0.081, "structure_is_from": "the Materials Project"}, {"formula": "Tm2Te3", "space_group": "Fddd", "share_of_atoms": 0.312, "formation_energy_eV_per_atom": -1.635, "structure_is_from": "the Materials Project"}, {"formula": "Y2Te3", "space_group": "Fddd", "share_of_atoms": 0.312, "formation_energy_eV_per_atom": -1.685, "structure_is_from": "the Materials Project"}], "energy_above_that_mixture_meV_per_atom": 1}, "notes_on_the_results": {"notes": ["Through its 4 Te, Ag shares edges with 2 Tm and 2 Y, and corners with 4 Ag (Ag–Te–Ag 121°), 2 Tm and 2 Y. Through its 6 Te, Tm shares edges with 4 Ag and 2 Tm, and corners with 4 Ag and 8 Y. Through its 6 Te, Y shares edges with 4 Ag and 2 Y, and corners with 4 Ag and 8 Tm.", "The formation energy is relative to fcc Ag, hcp Tm (taken without spin, though weak 5d moments would lower that metal by about 25 meV per atom in r²SCAN with 4f frozen), hcp Y (ferromagnetic in r²SCAN+rVV10, unlike the real metal; the moments lower that metal by about 40 meV per Y atom) and trigonal Te.", "No moments survive from a start with parallel spins.", "The band gap is indirect, from Γ to a point near k = (0, 0, 0.06). At their nearest, the two edges' k-points lie 0.08 Å⁻¹ apart. The least direct gap lies at a point near k = (0, 0, 0.04). Here k is in the reciprocal axes of the conventional cell.", "In VASP's r²SCAN, the gap with spin–orbit coupling is 1.02 eV, against 1.06 eV without it."], "on_the_method": {"known_error": "On compounds with a large volume per atom in our tests, it missed measured formation enthalpies by 0.06 eV per atom and volumes by 1.7% on average. Its competing phases and elements may have used any of our builds. Put on one zero, their energies agreed within 0.13 meV per atom in nine of ten, but about one magnetic run in fifty ended in another state."}}, "run_times": {"relaxation_and_ground_state": ["The learned potential PET-OMat, first guess at the structure, which DFT may not use (8 atoms): 11 s on 4 vCPUs (AMD EPYC).", "Our DFT code, r²SCAN+rVV10 single point, 2 runs (8 atoms): 25 s (48 k-points, spin-polarised) and 87 s (168 k-points) on 4 vCPUs (Intel Xeon).", "Our DFT code, r²SCAN+rVV10 relaxation (8 atoms, 48 k-points, 6 steps): 28 s on 4 vCPUs (Intel Xeon).", "Our DFT code, r²SCAN+rVV10 single point with band energies, 3 runs (8 atoms, 48 k-points): from 17 s (bands at 11 k-points) to 35 s (bands at 60 k-points) on 4 vCPUs (Intel Xeon), summing to 69 s."]}}